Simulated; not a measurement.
{"formula": "Zr6AgZn5", "space_group": "Immm", "property": "electric field gradients and quadrupole couplings", "method": {"name": "r²SCAN", "program": "dft", "known_error": "In our tests on 74 crystals, 83 quadrupole couplings of various elements lay typically 10% from the measured ones, and within 25% four times in five, though small ones can be far off."}, "notes": ["The gradients are for atoms at rest. Vzz is the tensor's principal value of largest size. A coupling is the size of eQVzz/h, for the isotope's tabulated quadrupole moment Q (Stone, IAEA, INDC(NDS)-0833, 2021). A site's number counts its element's sites in the structure's order."], "caution": "Some of these results are doubtful; see the notes after them.", "values": {"sites": {"Zr1": {"Vzz_1e21_V_per_m2": 1.04, "asymmetry": 0.53, "isotope": "91Zr", "quadrupole_coupling_size_MHz": 4.42, "highest_NQR_line_MHz": 1.26}, "Zr2": {"Vzz_1e21_V_per_m2": -1.1, "asymmetry": 0.73, "isotope": "91Zr", "quadrupole_coupling_size_MHz": 4.67, "highest_NQR_line_MHz": 1.29}, "Ag": {"Vzz_1e21_V_per_m2": -0.38, "asymmetry": 0.58}, "Zn1": {"Vzz_1e21_V_per_m2": 0.38, "asymmetry": 0.98, "isotope": "67Zn", "quadrupole_coupling_size_MHz": 1.11, "highest_NQR_line_MHz": 0.294}, "Zn2": {"Vzz_1e21_V_per_m2": -0.25, "asymmetry": 0.26, "Vzz_axis": "along c", "isotope": "67Zn", "quadrupole_coupling_size_MHz": 0.723, "highest_NQR_line_MHz": 0.214}, "Zn3": {"Vzz_1e21_V_per_m2": -0.04, "asymmetry": 0.79, "Vzz_axis": "along c", "isotope": "67Zn", "quadrupole_coupling_size_MHz": 0.122, "highest_NQR_line_MHz": 0.033}}}, "structure": {"cell": {"a": 4.729, "b": 6.682, "c": 14.199}, "sites": [["Zr", "4g", 0, 0.2566, 0], ["Zr", "8l", 0, 0.247, 0.331], ["Ag", "2b", 0, 0.5, 0.5], ["Zn", "2c", 0.5, 0.5, 0], ["Zn", "4i", 0, 0, 0.1625], ["Zn", "4j", 0.5, 0, 0.3327]], "relaxed_in": "r²SCAN", "starting_structure": "a calculated one from the Alexandria database"}, "ground_state": {"method": "r²SCAN", "program": "dft", "energy_above_hull_meV_per_atom": 40, "magnetic_order": "none"}, "notes_on_the_results": {"notes": ["At Zn2, a coarser mesh of k-points changes the gradient by 6%.", "At Zn3, a coarser mesh of k-points changes the gradient by 48%.", "At Zr1, Zr2 and Ag, a coarser mesh of k-points may change the gradient by up to a quarter, or by 0.04 × 10²¹ V/m² where it is small.", "Where the asymmetry is near 1, Vzz's sign and axis say little."]}, "run_times": {"this_property": ["r²SCAN single point with electric field gradients, 2 runs (12 atoms): 11 s (432 k-points) and 20 s (960 k-points) on 16 vCPUs (AMD EPYC)."]}}